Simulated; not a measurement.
{"formula": "KLiBeF4", "space_group": "P6_3", "property": "surface energy and band edges", "of": {"face": "(1 0 -1 1)", "terminations": ["Li, with F at 0.36 Å beneath it as cut", "K, with LiF at 0.51 Å beneath it as cut"]}, "method": {"name": "r²SCAN on a slab", "program": "dft"}, "notes": ["The cut breaks 14.5 K–F (2.78 to 2.90 Å) and 6.2 Li–F (1.82 to 1.83 Å) bonds per nm², for the two new faces together.", "The slab's two sides differ, so its energy and stress are their means, and any pair of numbers is in the order of the terminations.", "The slab is bare and stoichiometric. A learned potential (PET-OMat) chose its cut.", "The remaining notes are on the crystal's structure and ground state.", "The gap of a halide in r²SCAN is typically 25 to 35% too narrow, by our tests."], "caution": "Some of these results are doubtful; see the notes after them.", "structure": {"cell": {"a": 5.016, "c": 8.602}, "sites": [["K", "2a", 0, 0, 0], ["Li", "2b", "1/3", "2/3", 0.1949], ["Be", "2b", "1/3", "2/3", 0.8028], ["F", "2b", "1/3", "2/3", 0.9832], ["F", "6c", 0.0395, 0.6654, 0.7472]], "relaxed_in": "r²SCAN", "starting_structure": "a calculated one from the Materials Project", "slab": {"atoms": 70, "thickness_A": 19.4, "surface_cell": {"a": 5.02, "b": 9.96, "gamma": 75.4}}}, "values": {"mean_surface_energy_J_per_m2": null, "ionisation_energy_eV": null, "electron_affinity_eV": null}, "ground_state": {"method": "r²SCAN", "program": "dft", "energy_above_hull_meV_per_atom": 0, "magnetic_order": "none"}, "notes_on_the_results": {"notes": ["Those differ slightly, which adds to the error of any difference between the runs, and can by itself fail a check.", "As cut, the slab has an electric field inside, from a polar cut or from charge that passes between its sides, and it wasn't relaxed. Another termination of this face needn't have one. Such a field tilts a slab's levels, and makes its energy depend on its thickness. So its figures are unreliable, and none is given as a value."], "on_the_method": {"known_error": "None applies, since it gives no value."}}, "run_times": {"this_property": ["The learned potential PET-OMat, first guess at the structure, which DFT may not use (14 atoms): 8 s on 4 vCPUs (AMD EPYC).", "The learned potential PET-OMat, screening and relaxations of candidate slabs, 5 runs (at most 128 atoms): from 2.1 min (1 face) to 9.2 min (14 faces) on 16 vCPUs, summing to 18 min.", "r²SCAN single point (42 atoms, 16 k-points, cell with vacuum): 61 s on 4 vCPUs (Intel Xeon).", "r²SCAN single point (42 atoms, 121 k-points, cell with vacuum): 56 s on 16 vCPUs (Intel Xeon).", "r²SCAN single point, 7 runs: from 7 s (14 atoms, 48 k-points) to 1.9 min (84 atoms, 6 k-points, cell with vacuum) on 4 vCPUs, summing to 3.1 min.", "r²SCAN single point, 15 runs: from 10 s (14 atoms, 968 k-points) to 5.3 min (84 atoms, 55 k-points, cell with vacuum) on 16 vCPUs, summing to 15 min.", "r²SCAN relaxation in a fixed cell, 6 runs (cell with vacuum): from 17 s (42 atoms, 8 k-points, 6 steps) to 79 s (140 atoms, 4 k-points, 9 steps) on 16 vCPUs, summing to 4.3 min.", "r²SCAN single point with band energies, 3 runs (cell with vacuum): from 44 s (98 atoms, 9 k-points, bands at 16 k-points) to 1.9 min (140 atoms, 6 k-points, bands at 14 k-points) on 16 vCPUs, summing to 3.8 min.", "r²SCAN single point with band energies (14 atoms, 48 k-points, bands at 1 k-point): 7 s on 4 vCPUs (Intel Xeon).", "HSE06 single point with band energies (14 atoms, 48 k-points, bands at 2 k-points): 9 s on 16 vCPUs (AMD EPYC).", "HSE06 single point (42 atoms, 6 k-points, cell with vacuum): 35 s on 16 vCPUs (Intel Xeon).", "Together these used 12 vCPU-hours.", "These runs were for 8 cuts of its faces together."]}}